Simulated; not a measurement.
{"formula": "Ba2TeF2", "space_group": "I4/mmm", "property": "relaxed structure and formation energy", "method": {"name": "r²SCAN+rVV10", "program": "dft", "known_error": "On compounds with a large volume per atom in our tests, it missed measured formation enthalpies by 0.06 eV per atom and volumes by 1.7% on average. Its competing phases and elements may have used any of our builds. Put on one zero, their energies agreed within 0.13 meV per atom in nine of ten, but about one magnetic run in fifty ended in another state."}, "notes": ["A learned potential took the relaxation's first steps, and DFT finished it. No distortion of lower symmetry was looked for, except any that an order of spins or orbitals brings, so the crystal may be unstable against one.", "The values with spin–orbit coupling rest on a further run, with no atom moved. All the others leave it out.", "The hull is built from a list of measured and predicted phases of these elements, in the same method. Most of those were relaxed by a learned potential and then loosely by DFT, which in a few left the potential's cell as it was.", "The formation energy is relative to bcc Ba, trigonal Te and F₂ molecules.", "Our list of phases has no other structure of this formula, so none was compared.", "The gap in r²SCAN+rVV10 is typically 20 to 30% too narrow, by our tests.", "With spin–orbit coupling a gap in r²SCAN+rVV10 is usually too narrow, so it needn't be nearer the real one than the gap without."], "values": {"formation_energy_eV_per_atom": -3.399, "energy_above_hull_meV_per_atom": 0, "cohesive_energy_eV_per_atom": 5.15, "band_gap_eV": 2.68, "gap_is_direct": false, "least_direct_gap_eV": 2.7, "density_g_per_cm3": 5.54, "volume_Å3_per_atom": 26.38, "magnetic_order": "none", "formation_energy_with_spin_orbit_eV_per_atom": -3.396, "band_gap_with_spin_orbit_eV": 2.43, "least_direct_gap_with_spin_orbit_eV": 2.44, "dimensions_of_bonding": 3, "is_polar": false, "nearest_neighbours_Å": {"Ba–F": 2.64, "Ba–Te": 3.67}, "neighbours": {"Ba": "4 F at 2.64 Å and 4 Te at 3.67 Å [BaF₄Te₄ square antiprism]", "Te": "8 Ba at 3.67 Å", "F": "4 Ba at 2.64 Å"}, "shortest_distances_of_other_pairs_Å": {"Ba–Ba": 3.96}, "lowest_mixture_of_other_formulas": [{"formula": "BaF2", "space_group": "Fm-3m", "share_of_atoms": 0.6, "formation_energy_eV_per_atom": -4.222, "structure_is_from": "the Materials Project"}, {"formula": "BaTe", "space_group": "Fm-3m", "share_of_atoms": 0.4, "formation_energy_eV_per_atom": -2.114, "structure_is_from": "the Materials Project"}], "energy_above_that_mixture_meV_per_atom": -21}, "structure": {"cell": {"a": 4.364, "c": 13.847}, "sites": [["Ba", "4e", 0, 0, 0.3568], ["Te", "2a", 0, 0, 0], ["F", "4d", 0, 0.5, 0.25]], "relaxed_in": "r²SCAN+rVV10", "before_relaxation": {"source": "a calculated one from the Alexandria database", "space_group": "I4/mmm", "cell": {"a": 4.415, "c": 14.239}, "sites": [["Ba", "4e", 0, 0, 0.3572], ["Te", "2a", 0, 0, 0], ["F", "4d", 0, 0.5, 0.25]]}}, "notes_on_the_results": {"notes": ["Through its 4 Te and 4 F, Ba shares faces with 5 Ba, edges with 8 Ba, and corners with 8 Ba.", "The relaxed crystal is itself among the listed phases, one from Alexandria.", "No moments survive from a start with parallel spins.", "The band gap is indirect, from Γ to the zone-boundary point k = (0, 0, 1). The least direct gap lies at the zone-boundary point k = (0, 0, 1). Here k is in the reciprocal axes of the conventional cell."]}, "run_times": {"relaxation_and_ground_state": ["The learned potential PET-MAD, first guess at the structure, which DFT may not use (5 atoms): 11 s on 4 vCPUs (Intel Xeon).", "r²SCAN+rVV10 single point, 3 runs (5 atoms): from 5 s (75 k-points) to 6 s (288 k-points) on 4 vCPUs (AMD EPYC), summing to 17 s.", "r²SCAN+rVV10 relaxation (5 atoms, 64 k-points, 5 steps): 8 s on 4 vCPUs (AMD EPYC).", "r²SCAN+rVV10 single point with band energies, 6 runs (5 atoms, 64 k-points): from 5 s (bands at 6 k-points) to 8 s (bands at 55 k-points) on 4 vCPUs (AMD EPYC), summing to 36 s.", "r²SCAN+rVV10+SOC single point with band energies (5 atoms, 75 k-points, bands at 9 k-points): 9 s on 4 vCPUs (AMD EPYC).", "r²SCAN+rVV10+SOC single point with band energies (5 atoms, 75 k-points, with a search for the band edges over many further k-points): 7 s on 16 vCPUs (AMD EPYC).", "Together these used 7.3 vCPU-minutes."]}}